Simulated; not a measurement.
{"defect": "a vacancy of N", "place": "in the electrode's outer plane at interface 1", "stack": "monoclinic HfO₂(010) between TiN(001) electrodes with 7.5 more O per nm²", "series": ["The electrode's outermost N site at interface 1, in a stack of monoclinic HfO₂(010) between TiN(001) electrodes with 7.5 more O per nm², by what takes it", "A vacancy of N, in a stack of monoclinic HfO₂(010) between TiN(001) electrodes with 7.5 more O per nm², by its depth"], "model": "The clean cell has 304 atoms and an area of 107 Å², with sides of 10.6 and 10.7 Å. It repeats the electrode and the oxide with no vacuum, so it's a shorted capacitor with two interfaces, whose outer planes of metal are 21.9 Å apart. The electrode is 5 atomic planes of rock-salt TiN(001). It's strained by +2.5% and −3.0% in the plane, to fit the oxide, which has r²SCAN's lattice. The oxide has 8 O atoms beyond its formula for each interface. From interface 1 to 2, its planes of 8 cations have 16, 16, 16, 16, 16, 16, 16 and 16 O atoms before, between and after them. The learned potential PET-MAD annealed its faces from 2200 K, with springs that kept the electrode whole and the layers from mixing. r²SCAN took the lowest of 3 such stacks, tried 14 local disturbances on it (none of the last round lowered it by over 0.06 eV), and relaxed its atoms and period. It is one model, and a real interface has many structures.", "method": "Plane-wave PAW DFT, with waves that fade out about a cutoff of 510 eV and end at 561, a shifted 2×2×1 k-mesh and 0.2 eV of Gaussian smearing, extrapolated to none. The meta-GGA r²SCAN relaxed all the atoms. The screened hybrid HSE06, the meta-GGA LAK and the GGA PBEsol are single points on its structures. Each functional's last run had a search for lower electronic states, and a free spin unless a note says otherwise. A hybrid gives the oxide the widest gap of these, and is the least suited to the metal. The learned potential PET-MAD relaxed 16 starts at this site. r²SCAN relaxed 2 of the resulting forms. Before r²SCAN's lowest form was chosen, another learned potential relaxed 64 distortions of the best so far, and r²SCAN relaxed 3 of the new forms that it gave. The lattice is the clean stack's. Every formation energy includes r²SCAN's step to a 4×4×1 mesh, which is −0.14 eV. The oxide's band edges are its bulk's in the same functional, lined up by the potential at its inner atoms. The cell is neutral, so any charge on the defect comes from the electrodes, whose Fermi level sets it. Every value is for this cell's 9.4 × 10¹³ defects per cm², with no correction to a lone defect. Inside the oxide that density favours smaller charges, lowers a positive defect's levels and raises a negative one's. No value has vibrations or temperature.", "known_errors": "Against 10 measured barriers for electrons, in stacks with stoichiometric interfaces, HSE06 was 1.34 eV off on average (42% of their size), mostly too low. That failed our check, as it did no better between like cases than predicting no change. Against 8 measured barriers for electrons, in stacks with oxidised interfaces, HSE06 was 0.80 eV off on average (25% of their size), mostly too low. That failed our check, as it did no better between like cases than predicting no change. A defect's shift of the barrier had the measured sign in 9 of 9 cases in HSE06, as a median over sites, though 7 of those medians were under 0.1 eV. No formation energy or size of a shift was checked. Where this model's barriers differ from a real gate's, a defect inside the oxide can take another charge there, and its energy differs by about its charge times that. In r²SCAN, doubling the cell's area (at one k-point) lowered the formation energies of charged defects inside the oxide by 0.07 to 0.21 eV in HfO₂ (four cases, averaging 3.5% of their mean size) and by 0.4 to 0.5 eV in SiO₂ (three, 23%). It moved two in amorphous Al₂O₃ by −0.1 and +0.7 eV, the second of which had rebuilt the small cell's glass, and two at an interface by up to 0.06 eV. A harder search, from other random starts, agreed within 0.02 eV in 22 of 23 sampled cases, and lowered one O vacancy in a glass by 1.4 eV (23%). Both used only PET-MAD. Further starts from another learned potential lowered 5 of 50 cases by over 0.1 eV, by a median of 0.4 eV (19%) and up to 4.8, and the method says whether this case had those. No search annealed, so a lower form can still be missed, above all in a glass.", "notes": ["In r²SCAN O294 has left its own site and taken the N's, so the values include that move, and the vacancy is no longer at the place given.", "In r²SCAN the bonding also changed over 5 Å from the defect (6 bonds), which is particular to this model, and the bands' shifts include that dipole.", "The barrier's shift is this form's, and not the defect's in general. In r²SCAN another form, in which no atom has left its site, is 2.07 eV higher, and at this cell's density shifts it by +0.03 eV instead of −0.08."], "conventions": "A formation energy exchanges atoms with N₂ molecules. Edges and peaks count from the Fermi level, and the near atoms' places from the defect, with z rising through the oxide from interface 1 to 2. The barrier runs from the Fermi level to the oxide's conduction edge. The bands' shift fades towards a far electrode because the two are shorted. The barrier's shift follows that of the bands back to the nearer interface, and a positive one raises the electrode's effective work function.", "the_site_in_the_clean_stack_in_r²SCAN": [{"atom": "N106", "bonds_angstrom": ["Ti 2.04", "Ti 2.08", "Ti 2.13", "Ti 2.20", "Ti 2.41"], "bader_charge": -1.6}], "formation_energy_eV": {"HSE06": -0.23, "LAK": -0.1, "r²SCAN": -0.09, "PBEsol": -0.42}, "electron_barrier_of_the_clean_interface_eV": {"HSE06": 2.23, "LAK": 2.04, "r²SCAN": 1.93, "PBEsol": 1.67}, "shift_of_that_barrier_eV": {"HSE06": -0.08, "LAK": -0.08, "r²SCAN": -0.08, "PBEsol": -0.08}, "agreement_of_the_functionals": {"formation_energy": "the same sign in all, with a spread of 0.33 eV, or 157% of its mean size", "shift_of_the_barrier": "the same sign in all, with a spread of 0.00 eV, or 0% of its mean size"}, "relaxed_structure": {"r²SCAN": {"bonds_angstrom": {"Ti91": {"O294": 2.0, "N88": 2.08, "N79": 2.1, "N58": 2.11, "N75": 2.12, "N78": 2.16}, "Ti110": {"O122": 1.96, "O294": 2.0, "N99": 2.06, "N117": 2.07, "N98": 2.16, "N78": 2.29}, "Ti105": {"N101": 1.99, "O123": 2.0, "N98": 2.06, "N102": 2.13, "N75": 2.19, "O294": 2.26}, "Ti111": {"N100": 1.9, "O292": 2.02, "N107": 2.12, "N99": 2.13, "N79": 2.22, "O294": 2.32}, "Ti118": {"O296": 1.87, "O126": 1.93, "O293": 1.99, "N102": 2.05, "N116": 2.1, "N107": 2.58}}, "distances_across_the_vacancy_angstrom": {"Ti110–Ti111": {"now": 3.03, "clean": 2.86}, "Ti105–Ti118": {"now": 3.18, "clean": 3.01}, "Ti110–Ti105": {"now": 3.16, "clean": 3.01}, "Ti91–Ti105": {"now": 3.18, "clean": 3.09}, "Ti111–Ti118": {"now": 3.7, "clean": 3.26}, "Ti91–Ti110": {"now": 3.16, "clean": 3.32}}, "new_bonds_between_host_atoms_angstrom": {"Ti91–O294": 2.0, "N99–Ti103": 2.34, "N100–Ti103": 2.61, "Ti105–O294": 2.26, "O122–Hf131": 2.17, "O128–Hf132": 2.38, "Hf135–O293": 2.75, "Hf136–O295": 2.52, "O261–Hf277": 2.69, "Hf276–O287": 2.81, "Hf276–O303": 2.53}, "broken_bonds_angstrom": {"Ti17–O304": 2.86, "Ti112–O292": 2.73, "O122–Hf132": 4.17, "Hf129–O145": 3.19, "Hf131–O294": 4.66, "Hf134–O294": 3.67, "O258–Hf278": 2.91}, "largest_move_of_a_host_atom_angstrom": {"within 5 Å": 2.69, "beyond": 0.53}, "near_atoms_angstrom": {"O294": [-0.31, 0.05, -0.11], "Ti105": [1.87, -0.48, 0.16], "Ti110": [-0.07, 2.02, 0.22], "Ti91": [-0.34, -0.12, -2.1], "O126": [-0.39, -1.16, 2.2], "N98": [2.03, 1.56, -0.01], "Ti111": [-2.59, 0.33, 0.21], "N75": [1.74, -0.51, -2.03], "Ti118": [-0.4, -2.58, 0.89], "O122": [-0.38, 1.82, 2.14], "N78": [-0.02, 2.01, -2.07], "N102": [1.42, -2.54, -0.05], "O123": [2.03, -0.35, 2.15], "N88": [-0.65, -2.18, -2.12], "N79": [-2.39, 0.31, -2.0], "N99": [-2.08, 2.39, 0.0], "N107": [-2.7, -1.78, 0.03], "O292": [-2.93, -0.05, 2.16], "N101": [3.79, -0.97, 0.01], "N117": [0.31, 4.02, -0.13], "N58": [-0.33, -0.08, -4.2], "O296": [0.66, -3.69, 1.95], "O293": [-1.73, -3.38, 2.13], "N116": [-0.94, -4.37, -0.05], "N100": [-4.44, 0.72, 0.03]}}}, "other_minima_without_the_electronic_search": {"r²SCAN": [{"eV_higher": 1.3}, {"eV_higher": 1.5}, {"eV_higher": 2.07}]}, "electrons": {"HSE06": {"oxide_edges_nearest_the_defect_in_the_clean_stack_eV": {"valence": -3.45, "conduction": 2.23}, "bader_charges": {"Ti91": 1.99, "Ti110": 2.17, "Ti105": 2.12, "Ti111": 2.15, "Ti118": 2.25}, "their_changes_from_the_clean_stack": {"Ti91": -0.02, "Ti110": 0.02, "Ti105": 0.02, "Ti111": -0.08, "Ti118": 0.02}, "spin_on_the_near_atoms_muB": 0.0, "shift_of_the_oxide's_bands_eV_by_distance_from_that_interface": {"5 Å": -0.09, "8 Å": -0.05, "11 Å": -0.03, "14 Å": -0.01, "17 Å": -0.01}}, "LAK": {"oxide_edges_nearest_the_defect_in_the_clean_stack_eV": {"valence": -2.76, "conduction": 2.04}, "bader_charges": {"Ti91": 2.0, "Ti110": 2.16, "Ti105": 2.11, "Ti111": 2.14, "Ti118": 2.22}, "their_changes_from_the_clean_stack": {"Ti91": -0.02, "Ti110": 0.02, "Ti105": 0.0, "Ti111": -0.06, "Ti118": 0.02}, "spin_on_the_near_atoms_muB": 0.0, "shift_of_the_oxide's_bands_eV_by_distance_from_that_interface": {"5 Å": -0.09, "8 Å": -0.06, "11 Å": -0.03, "14 Å": -0.01, "17 Å": -0.01}}, "r²SCAN": {"oxide_edges_nearest_the_defect_in_the_clean_stack_eV": {"valence": -2.65, "conduction": 1.93}, "bader_charges": {"Ti91": 1.94, "Ti110": 2.1, "Ti105": 2.05, "Ti111": 2.08, "Ti118": 2.17}, "their_changes_from_the_clean_stack": {"Ti91": -0.02, "Ti110": 0.02, "Ti105": 0.01, "Ti111": -0.07, "Ti118": 0.02}, "spin_on_the_near_atoms_muB": 0.0, "shift_of_the_oxide's_bands_eV_by_distance_from_that_interface": {"5 Å": -0.09, "8 Å": -0.06, "11 Å": -0.03, "14 Å": -0.01, "17 Å": -0.01}}, "PBEsol": {"oxide_edges_nearest_the_defect_in_the_clean_stack_eV": {"valence": -2.3, "conduction": 1.67}, "bader_charges": {"Ti91": 1.83, "Ti110": 1.99, "Ti105": 1.95, "Ti111": 1.97, "Ti118": 2.06}, "their_changes_from_the_clean_stack": {"Ti91": -0.01, "Ti110": 0.02, "Ti105": 0.01, "Ti111": -0.07, "Ti118": 0.02}, "spin_on_the_near_atoms_muB": 0.0, "shift_of_the_oxide's_bands_eV_by_distance_from_that_interface": {"5 Å": -0.09, "8 Å": -0.06, "11 Å": -0.04, "14 Å": -0.02, "17 Å": -0.01}}}, "run_times": ["search of the defect's forms with the learned potential PET-MAD (303 atoms): 204 s on 16 vCPUs (Intel Xeon).", "relaxation with r²SCAN, 7 runs (303 to 304 atoms): 142 to 876 s each on 16 vCPUs (AMD EPYC).", "single point with r²SCAN, 4 runs (303 to 304 atoms): 328 to 1,041 s each on 32 vCPUs (AMD EPYC).", "relaxations with a learned potential, and not DFT (303 atoms): 13 s on one shared H100.", "single point with HSE06, 2 runs (303 to 304 atoms): 545 to 812 s each on one H200.", "single point with LAK, 2 runs (303 to 304 atoms): 719 to 988 s each on 32 vCPUs (AMD EPYC).", "single point with PBEsol, 2 runs (303 to 304 atoms): 434 to 747 s each on 32 vCPUs (AMD EPYC)."]}